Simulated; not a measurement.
{"formula": "CaNiNpO6", "space_group": "C2/c", "property": "relaxed structure and formation energy", "method": {"name": "r²SCAN+U (U = 2.4 eV on Ni)", "program": "dft", "known_error": "On oxides and halides with a U in our tests, it missed measured formation enthalpies by 0.03 eV per atom and volumes by 1% on average."}, "notes": ["A learned potential took the relaxation's first steps, and DFT finished it. No distortion of lower symmetry was looked for, except any that an order of spins or orbitals brings, so the crystal may be unstable against one.", "The values with spin–orbit coupling rest on a further run, with no atom moved and the spins started along c. All the others leave it out. With Pa to Cm we haven't tested the coupling's effect on the formation energy against measurement, and it can differ much between functionals and between programs.", "The hull is built from a list of measured and predicted phases of these elements, in the same method. Most of those were relaxed by a learned potential and then loosely by DFT, which in a few left the potential's cell as it was.", "The energies of the metals with a U, and of O₂, F₂ and Cl₂, each have a shift that is fitted to measured formation enthalpies.", "A label such as O1 counts that element's sites, in the structure's order.", "The formation energy is relative to fcc Ca, Ni's fitted energy, α-Np and O₂'s fitted energy.", "Our list of phases has no other structure of this formula, so none was compared.", "Neptunium has no stable isotope, so this crystal is radioactive.", "Its gap is called direct or indirect in the zone of the magnetic cell, which is twice as large as the crystal's primitive cell and folds its bands.", "In our tests on oxides, the gap in r²SCAN with a U missed measured ones by 0.5 eV on average, and was about as often too wide as too narrow.", "With spin–orbit coupling a gap in r²SCAN+U is usually too narrow, so it needn't be nearer the real one than the gap without.", "r²SCAN+U can choose the wrong magnetic order, or give one to a crystal that really has none."], "caution": "Some of these results are doubtful; see the notes after them.", "structure": {"cell": {"a": 5.329, "b": 8.792, "c": 10.121, "beta": 91.89}, "sites": [["Ca", "4a", 0, 0, 0], ["Ni", "4e", 0, 0.325, 0.25], ["Np", "4e", 0, 0.6619, 0.25], ["O", "8f", 0.1337, 0.4856, 0.3575], ["O", "8f", 0.1696, 0.1765, 0.3523], ["O", "8f", 0.1702, 0.1865, 0.8617]], "relaxed_in": "r²SCAN+U (U = 2.4 eV on Ni)", "before_relaxation": {"source": "a calculated one from the Alexandria database", "space_group": "P-31c", "cell": {"a": 5.261, "c": 10.239}, "sites": [["Ca", "2b", 0, 0, 0], ["Ni", "2c", "1/3", "2/3", 0.25], ["Np", "2d", "2/3", "1/3", 0.25], ["O", "12i", 0.0015, 0.361, 0.6417]]}}, "values": {"formation_energy_eV_per_atom": -2.405, "energy_above_hull_meV_per_atom": 107, "band_gap_eV": 1.0, "gap_is_direct": false, "least_direct_gap_eV": 1.05, "density_g_per_cm3": 6.05, "volume_Å3_per_atom": 13.16, "magnetic_order": "antiferromagnetic", "kind_of_order_is_decided_in_this_method": true, "net_moment_μB_per_formula_unit": 0.0, "formation_energy_with_spin_orbit_eV_per_atom": -2.452, "band_gap_with_spin_orbit_eV": 0.79, "dimensions_of_bonding": 3, "is_polar": false, "nearest_neighbours_Å": {"Ni–O": 1.88, "Np–O": 1.95, "Ca–O": 2.36}, "neighbours": {"Ca": "6 O (4 at 2.36 and 2 at 2.39 Å) [CaO₆ octahedron, angles 85 to 95°]", "Ni": "6 O (2 at 1.88, 2 at 1.91 and 2 at 2.12 Å) [NiO₆ octahedron, uneven bonds, angles 82 to 94°]", "Np": "6 O (2 at 1.95, 2 at 2.01 and 2 at 2.08 Å) [NpO₆ octahedron, angles 79 to 94°]", "O1": "1 Ni at 1.91 Å, 1 Np at 2.01 Å and 1 Ca at 2.39 Å", "O2": "1 Ni at 1.88 Å, 1 Np at 2.08 Å and 1 Ca at 2.36 Å", "O3": "1 Np at 1.95 Å, 1 Ni at 2.12 Å and 1 Ca at 2.36 Å"}, "shortest_distances_of_other_pairs_Å": {"Ni–Np": 2.96, "Ca–Ni": 3.82, "Ca–Np": 3.88}, "lowest_mixture_of_other_formulas": [{"formula": "CaNpO4", "space_group": "P2_1/c", "share_of_atoms": 0.667, "formation_energy_eV_per_atom": -3.351, "structure_is_from": "Alexandria"}, {"formula": "Ni7O8", "space_group": "Fm-3m", "share_of_atoms": 0.238, "formation_energy_eV_per_atom": -1.166, "structure_is_from": "our own calculations"}, {"formula": "O2", "share_of_atoms": 0.095}], "energy_above_that_mixture_meV_per_atom": 107}, "notes_on_the_results": {"notes": ["The crystal's relaxation began in space group P-31c with 18 atoms in the primitive cell, and didn't keep that symmetry.", "Through its 6 O, Ca shares corners with 6 Ni and 6 Np. Through its 6 O, Ni shares edges with 3 Np, and corners with 6 Ca. Through its 6 O, Np shares edges with 3 Ni, and corners with 6 Ca.", "Against the structure on which the magnetic orders were first compared, the lowest one's relaxation strains the crystal by up to 3.4% and shifts atoms by up to 0.11 Å.", "Occupations of the d shells' natural orbitals, out of 1 for each spin, with U = 2.4 eV on Ni: Ni, majority 0.99 × 4, 0.61 and minority 0.99 × 3, 0.37, 0.23.", "The electrons with a U may settle in several states, and this is the lowest that a search found in this cell.", "Its band edges weren't searched for again with spin–orbit coupling, so its gap with that may be too wide."]}, "run_times": {"relaxation_and_ground_state": ["The learned potential PET-OMat, first guess at the structure, which DFT may not use (18 atoms): 10 s on 4 vCPUs (Intel Xeon).", "r²SCAN+U single point, 18 runs (18 atoms): from 26 s (108 k-points, light settings) to 3.4 min (48 k-points, spin-polarised) on 4 vCPUs, summing to 26 min.", "r²SCAN+U single point, 35 runs (spin-polarised): from 10 s (36 atoms, 16 k-points, light settings) to 6.8 min (36 atoms, 96 k-points) on 16 vCPUs, summing to 30 min.", "r²SCAN+U search for the lowest filling of the orbitals, 3 runs (18 atoms, 12 k-points, spin-polarised, light settings): 97 s to 2.4 min each on 4 vCPUs (Intel Xeon), summing to 5.8 min.", "r²SCAN+U search for the lowest filling of the orbitals (36 atoms, 12 k-points, spin-polarised, light settings): 17 s on 16 vCPUs (Intel Xeon).", "r²SCAN+U relaxation, 7 runs (spin-polarised): from 2.0 min (18 atoms, 196 k-points, 6 steps) to 20 min (36 atoms, 96 k-points, 14 steps) on 16 vCPUs, summing to 50 min.", "r²SCAN+U single point with band energies, 4 runs (36 atoms, spin-polarised): from 45 s (16 k-points, bands at 14 k-points) to 2.3 min (96 k-points, bands at 70 k-points) on 16 vCPUs (Intel Xeon), summing to 7.2 min.", "r²SCAN+U+SOC single point with band energies (36 atoms, 16 k-points, bands at 14 k-points): 8.2 min on 16 vCPUs (Intel Xeon).", "Together these used 28 vCPU-hours."]}}